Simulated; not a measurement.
{"formula": "Li2CdP4O12", "space_group": "Pnma", "property": "refractive index and optical absorption", "method": {"name": "r²SCAN by independent particles, moved to HSE06's gap, without excitons, local fields, phonons or spin–orbit coupling", "program": "dft", "known_error": "In our tests on 54 crystals with direct gaps over 1.2 eV, it missed the refractive index measured below the gap by 3% on average, while Abbe numbers were about a quarter too high, and absorption near the edge was often only half the measured."}, "notes": ["The onsets share the error of HSE06's gap. In our tests on 19 crystals other than halides to which it gave over 6 eV, HSE06 missed the measured gap, mostly an edge of absorption, by 0.65 eV on average, and was usually too narrow.", "The remaining notes are on the crystal's structure and ground state.", "The gap in r²SCAN is typically 20 to 30% too narrow, by our tests."], "structure": {"cell": {"a": 9.513, "b": 9.435, "c": 10.126}, "sites": [["Li", "8d", 0.0026, 0.1063, 0.1722], ["Cd", "4c", 0.0126, 0.25, 0.8083], ["P", "4c", 0.2304, 0.25, 0.5143], ["P", "4c", 0.3063, 0.25, 0.1013], ["P", "8d", 0.2057, 0.5318, 0.3876], ["O", "4c", 0.1644, 0.25, 0.6459], ["O", "4c", 0.1513, 0.25, 0.1205], ["O", "4c", 0.3876, 0.25, 0.5049], ["O", "4c", 0.401, 0.25, 0.218], ["O", "8d", 0.1153, 0.5607, 0.27], ["O", "8d", 0.1382, 0.049, 0.8787], ["O", "8d", 0.1466, 0.6182, 0.5113], ["O", "8d", 0.1669, 0.125, 0.4277]], "relaxed_in": "r²SCAN", "starting_structure": "a measured one from the Crystallography Open Database"}, "values": {"refractive_index_at_long_wavelengths": 1.59, "electronic_permittivity": 2.54, "refractive_index_at_589_nm": 1.61, "refractive_index_at_589_nm_by_polarisation": {"along a": 1.62, "along b": 1.59, "along c": 1.6}, "birefringence_at_long_wavelengths": 0.026, "birefringence_at_589_nm": 0.026, "abbe_number": 79, "onset_of_direct_absorption_at_1_per_μm_eV": 7.24, "onset_above_band_gap_eV": 0.51, "onset_of_direct_absorption_at_10_per_μm_eV": 8.21, "direct_absorption_at_589_nm_per_μm": 0, "efficiency_of_an_ideal_solar_cell_0.5_μm_thick_by_direct_absorption_percent": 0.0}, "ground_state": {"method": "r²SCAN", "program": "dft", "energy_above_hull_meV_per_atom": 4, "magnetic_order": "none"}, "notes_on_the_results": {"notes": ["Every transition is moved up by 1.22 eV, which makes the least direct gap 6.73 eV, as in HSE06. That is also its band gap.", "The transition across r²SCAN's least direct gap, at Γ, is weak: its Kane energy 2|p|²/m is 0.13 eV, as a mean over polarisations (0.38 along a, 0.00 along b and 0.00 along c). The first transition at that point whose mean Kane energy is 1 eV or more lies 1.30 eV higher.", "Direct absorption that is under 1 per μm, but can still matter in a thick piece, begins at the least direct gap of 6.73 eV.", "Some polarisation reaches 1 per μm at 7.11 eV, and at 7.50 eV all of them do, a spread of 0.39 eV. By axis, it is first reached at 7.18 eV along a, 7.11 eV along b and 7.50 eV along c.", "Up to 14 eV, the mean ε₂, smoothed by 0.1 eV, has a peak of 3.8 at 11.5 eV."]}, "run_times": {"this_property": ["HSE06 single point with band energies (76 atoms, 8 k-points, bands at 4 k-points): 70 s on 32 vCPUs (Intel Xeon).", "r²SCAN single point with independent-particle optics (76 atoms, 3×3×3 k-mesh, 454 bands, k·p interpolation between the k-points): 75 s on 16 vCPUs (AMD EPYC).", "r²SCAN single point with independent-particle optics (76 atoms, 3×3×3 k-mesh, 1 k-point for the optics, 144 empty bands): 50 s on 16 vCPUs (AMD EPYC).", "Together these used 71 vCPU-minutes."]}}